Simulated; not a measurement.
{"material": "amorphous TiO₂ on InAlAs₂", "family": "amorphous insulators on silicon, germanium and other cubic channels", "design": {"channel": "InAlAs2", "host": "Ti", "guest": null, "share": 0.1, "nitrogen": 0}, "what": "one periodic stack of amorphous TiO₂ and InAlAs₂(001), with two interfaces", "formula": "Al24In24Ti48As40O108", "method": "A stack is periodic, with two abrupt interfaces on InAlAs₂(001), and has no native oxide, interlayer, hydrogen or fixed charge. Both of the channel's faces end in Al and In. The insulator has just enough extra anions to take the electrons of the faces' cut bonds. The channel is an unstrained, ordered cell of eight atoms, and not a random alloy. The insulator was melted and quenched between the faces by the learned potential PET-MAD, with every mass set to 25 u, under restraints that keep the channel whole, its back bonds free of anions, the anions apart and the film unpolarised. Then r²SCAN relaxed it for up to about eight steps at one k-point, with the channel's inner planes held, and lined up the two sides by the potentials at their atoms. The insulator's edges are medians over 6 cells of the glass alone, which PET-MAD quenched and r²SCAN relaxed. They are from PBE0 with 1/ε∞ of exact exchange, in one snapshot of PET-MAD's zero-point and 300 K vibrations. The channel's edges are HSE06's at r²SCAN's lattice, with the valence edge raised as spin–orbit coupling raises r²SCAN's. The code is our DFT code, but for the channel's lattice and spin–orbit shift and the glass's ε∞, which are VASP's.", "check_against_measurements": {"summary": "This method failed its check, against internal photoemission from one group on 12 channels and photoemission from seven groups on silicon. Between channels, a change in the insulator's conduction edge over the channel's valence edge was 0.68 eV off (root mean square), where 0.5 was allowed and predicting no change gives 0.70. A change of insulator was 0.69 eV off for electrons, against 0.64, and 0.87 for holes, against 0.92. Without silica, both were about twice as far off as predicting no change. Against internal photoemission, the conduction edges of insulators other than silica lay 0.5 eV too low on silicon, on average, and 0.5 eV too high on germanium. Barriers for holes were 0.7 eV too high on average, and Al₂O₃'s and HfO₂'s on silicon 0.9 to 2.3 eV too high. Nine of the alloy channels weren't compared, SiGe among them. The channel's gap, which the barrier for electrons subtracts, is unchecked, as are the density, the permittivity and the bonds.", "properties": {}}, "caveats": ["The potential feels no long-range field, and it sets where the ions near the interface end up, and so the interface's dipole. Melting eight pairs again in r²SCAN moved their mean barriers by up to 0.7 eV, and the standard errors leave that out.", "A stack has a gap if r²SCAN gives it over 0.3 eV at its one k-point. The others are averaged in, and the mean is unsound if they are the majority.", "By our own rule, a cell is partly crystallised if its cations' strongest Bragg peak is over half a perfect crystal's. Glassy ones have 0.15 to 0.4 of it, and some lie between.", "The hybrid's gaps of these glasses can miss those of real films by about 2 eV either way. Silica's is 9.9 eV against a measured 8.9 (Afanas'ev and Stesmans, 2000)."], "this_stack": {"electron_barrier_ev": 0.56, "hole_barrier_ev": 2.74, "r2scan_gap_at_one_k_point_ev": 1.393}, "mean_of_all_stacks": {"electron_barrier_ev": 0.323, "hole_barrier_ev": 2.976, "percent_with_a_gap": 100.0}, "partly_crystallised": false, "strongest_bragg_peak_of_the_cations": 0.23, "mean_atom_of_the_channel_faces": {"bonds_to_insulator_anions": 2.062, "bonds_to_insulator_cations": 0.5, "bonds_along_the_face": 0.0, "share_with_under_four_bonds": 0.062}, "largest_force_left_ev_angstrom": 0.051, "quench_ps": 14.7, "structure_from_learned_potential": {"lattice_angstrom": [[11.771, 0.0, 0.0], [0.0, 11.771, 0.0], [0.0, 0.0, 31.388]], "sites_fractional": [["Al", 0.9975, 0.0031, 0.4719], ["In", 0.2179, 0.2339, 0.4523], ["Al", 0.9971, 0.4857, 0.482], ["In", 0.2186, 0.6968, 0.4737], ["Al", 0.5102, 0.0041, 0.4702], ["In", 0.729, 0.2254, 0.4719], ["Al", 0.521, 0.5074, 0.478], ["In", 0.7741, 0.7692, 0.4499], ["As", 0.092, 0.3807, 0.4156], ["As", 0.3846, 0.1153, 0.4223], ["As", 0.1126, 0.8603, 0.4275], ["As", 0.387, 0.6124, 0.4274], ["As", 0.6048, 0.365, 0.4263], ["As", 0.8837, 0.1285, 0.4231], ["As", 0.6025, 0.8736, 0.4191], ["As", 0.9003, 0.6116, 0.4206], ["Al", 0.9917, 0.2471, 0.3729], ["In", 0.2441, 0.9859, 0.3773], ["Al", 0.0024, 0.7477, 0.3753], ["In", 0.2489, 0.4961, 0.3763], ["Al", 0.4967, 0.2459, 0.3757], ["In", 0.7496, 0.0026, 0.3755], ["Al", 0.4901, 0.7416, 0.3758], ["In", 0.746, 0.4928, 0.3781], ["As", 0.1142, 0.125, 0.3281], ["As", 0.3858, 0.375, 0.3281], ["As", 0.1142, 0.625, 0.3281], ["As", 0.3858, 0.875, 0.3281], ["As", 0.6142, 0.125, 0.3281], ["As", 0.8858, 0.375, 0.3281], ["As", 0.6142, 0.625, 0.3281], ["As", 0.8858, 0.875, 0.3281], ["Al", 0.0, 0.0, 0.2813], ["In", 0.25, 0.25, 0.2813], ["Al", 0.0, 0.5, 0.2813], ["In", 0.25, 0.75, 0.2813], ["Al", 0.5, 0.0, 0.2813], ["In", 0.75, 0.25, 0.2813], ["Al", 0.5, 0.5, 0.2813], ["In", 0.75, 0.75, 0.2813], ["As", 0.1142, 0.375, 0.2344], ["As", 0.3858, 0.125, 0.2344], ["As", 0.1142, 0.875, 0.2344], ["As", 0.3858, 0.625, 0.2344], ["As", 0.6142, 0.375, 0.2344], ["As", 0.8858, 0.125, 0.2344], ["As", 0.6142, 0.875, 0.2344], ["As", 0.8858, 0.625, 0.2344], ["Al", 0.0, 0.25, 0.1875], ["In", 0.25, 0.0, 0.1875], ["Al", 0.0, 0.75, 0.1875], ["In", 0.25, 0.5, 0.1875], ["Al", 0.5, 0.25, 0.1875], ["In", 0.75, 0.0, 0.1875], ["Al", 0.5, 0.75, 0.1875], ["In", 0.75, 0.5, 0.1875], ["As", 0.1142, 0.125, 0.1406], ["As", 0.3858, 0.375, 0.1406], ["As", 0.1142, 0.625, 0.1406], ["As", 0.3858, 0.875, 0.1406], ["As", 0.6142, 0.125, 0.1406], ["As", 0.8858, 0.375, 0.1406], ["As", 0.6142, 0.625, 0.1406], ["As", 0.8858, 0.875, 0.1406], ["Al", 0.9944, 0.0033, 0.0925], ["In", 0.2538, 0.2472, 0.0951], ["Al", 0.9952, 0.5019, 0.0932], ["In", 0.2464, 0.7576, 0.0924], ["Al", 0.5077, 0.99, 0.0955], ["In", 0.7534, 0.2516, 0.0915], ["Al", 0.5048, 0.4959, 0.0942], ["In", 0.7569, 0.746, 0.0898], ["As", 0.1146, 0.3728, 0.0504], ["As", 0.3831, 0.1064, 0.0534], ["As", 0.096, 0.8687, 0.0443], ["As", 0.3992, 0.631, 0.0497], ["As", 0.6099, 0.3713, 0.0443], ["As", 0.8977, 0.1369, 0.0433], ["As", 0.6192, 0.8761, 0.0443], ["As", 0.8881, 0.6143, 0.0393], ["Al", 0.0403, 0.2445, 0.9942], ["In", 0.2266, 0.0074, 0.0059], ["Al", 0.029, 0.7162, 0.9904], ["In", 0.2327, 0.5281, 0.0158], ["Al", 0.5034, 0.2175, 0.0069], ["In", 0.7373, 0.0286, 0.0008], ["Al", 0.5285, 0.7251, 0.9983], ["In", 0.7354, 0.4997, 0.9928], ["Ti", 0.5951, 0.0355, 0.5496], ["O", 0.9324, 0.8084, 0.7727], ["Ti", 0.3276, 0.3307, 0.7762], ["Ti", 0.9483, 0.4382, 0.7222], ["O", 0.2051, 0.2359, 0.8964], ["Ti", 0.8601, 0.8565, 0.9201], ["O", 0.8742, 0.4993, 0.5159], ["O", 0.7006, 0.5891, 0.58], ["O", 0.6486, 0.581, 0.4849], ["Ti", 0.8835, 0.5453, 0.8099], ["O", 0.2388, 0.5375, 0.7476], ["Ti", 0.833, 0.0801, 0.7463], ["Ti", 0.2243, 0.8418, 0.826], ["O", 0.3257, 0.933, 0.8469], ["Ti", 0.8774, 0.8034, 0.6296], ["O", 0.0706, 0.9397, 0.8233], ["O", 0.0339, 0.4365, 0.5819], ["O", 0.4547, 0.651, 0.7177], ["O", 0.1623, 0.3535, 0.6492], ["O", 0.0074, 0.5933, 0.8343], ["O", 0.4135, 0.3307, 0.6281], ["O", 0.7676, 0.6456, 0.8182], ["O", 0.3181, 0.9695, 0.6748], ["Ti", 0.3873, 0.8251, 0.5639], ["O", 0.8265, 0.2128, 0.7684], ["Ti", 0.1055, 0.0543, 0.7786], ["O", 0.288, 0.4412, 0.5766], ["O", 0.137, 0.9152, 0.6315], ["Ti", 0.5489, 0.1764, 0.9197], ["O", 0.4776, 0.4712, 0.5289], ["Ti", 0.8934, 0.2776, 0.8195], ["O", 0.7575, 0.1482, 0.6141], ["O", 0.8534, 0.9612, 0.9597], ["O", 0.912, 0.4032, 0.78], ["O", 0.2903, 0.0168, 0.945], ["Ti", 0.6789, 0.431, 0.8795], ["O", 0.2495, 0.734, 0.6888], ["O", 0.651, 0.5941, 0.6606], ["Ti", 0.0924, 0.1238, 0.544], ["O", 0.7892, 0.7443, 0.5177], ["Ti", 0.9226, 0.8924, 0.8225], ["O", 0.6198, 0.0898, 0.4923], ["O", 0.7271, 0.7906, 0.6189], ["O", 0.2977, 0.7802, 0.5235], ["O", 0.7716, 0.7527, 0.7047], ["O", 0.0218, 0.1759, 0.809], ["Ti", 0.476, 0.9326, 0.6598], ["O", 0.7871, 0.2014, 0.8497], ["Ti", 0.3727, 0.0876, 0.8327], ["Ti", 0.6853, 0.2737, 0.5879], ["Ti", 0.6007, 0.7082, 0.9162], ["O", 0.5991, 0.3103, 0.902], ["Ti", 0.0359, 0.6782, 0.8847], ["O", 0.1851, 0.257, 0.5604], ["O", 0.7811, 0.441, 0.9316], ["O", 0.2107, 0.1155, 0.7329], ["O", 0.0367, 0.1485, 0.6631], ["O", 0.9327, 0.8027, 0.5772], ["O", 0.893, 0.9593, 0.634], ["O", 0.3029, 0.322, 0.7144], ["O", 0.4753, 0.9557, 0.5224], ["O", 0.2016, 0.3485, 0.809], ["O", 0.8341, 0.4339, 0.8543], ["O", 0.5135, 0.7773, 0.6541], ["Ti", 0.253, 0.013, 0.6207], ["Ti", 0.4827, 0.2853, 0.683], ["Ti", 0.3665, 0.6177, 0.7679], ["O", 0.6023, 0.0012, 0.638], ["Ti", 0.9126, 0.731, 0.7248], ["Ti", 0.9327, 0.411, 0.9109], ["O", 0.9769, 0.0054, 0.5302], ["O", 0.2733, 0.3652, 0.4929], ["O", 0.6203, 0.8109, 0.7687], ["O", 0.4894, 0.7723, 0.948], ["Ti", 0.9025, 0.1087, 0.6347], ["O", 0.1105, 0.1135, 0.4847], ["O", 0.6089, 0.4068, 0.5981], ["O", 0.4909, 0.1366, 0.69], ["O", 0.2218, 0.1175, 0.8226], ["Ti", 0.4593, 0.4563, 0.5855], ["O", 0.6214, 0.6247, 0.9771], ["Ti", 0.1551, 0.7695, 0.6462], ["O", 0.4741, 0.9155, 0.7185], ["O", 0.407, 0.2281, 0.8032], ["O", 0.8122, 0.9918, 0.797], ["O", 0.1098, 0.6495, 0.6111], ["O", 0.7373, 0.7729, 0.9282], ["O", 0.1518, 0.6445, 0.9828], ["Ti", 0.0263, 0.5347, 0.6262], ["Ti", 0.7546, 0.5961, 0.5257], ["O", 0.5324, 0.3612, 0.7307], ["O", 0.0257, 0.3481, 0.5093], ["O", 0.397, 0.9599, 0.6019], ["O", 0.9215, 0.5869, 0.7473], ["O", 0.629, 0.269, 0.6577], ["O", 0.5279, 0.7627, 0.5644], ["Ti", 0.5657, 0.4618, 0.7755], ["O", 0.3065, 0.5274, 0.6647], ["O", 0.61, 0.1447, 0.9784], ["Ti", 0.2101, 0.4589, 0.7001], ["Ti", 0.3748, 0.668, 0.6602], ["O", 0.3059, 0.731, 0.7965], ["O", 0.6444, 0.0706, 0.8998], ["O", 0.9955, 0.7672, 0.6746], ["Ti", 0.2886, 0.164, 0.9365], ["O", 0.6353, 0.4074, 0.8198], ["Ti", 0.6271, 0.7115, 0.815], ["O", 0.2534, 0.1619, 0.64], ["O", 0.9742, 0.3208, 0.955], ["O", 0.1248, 0.5528, 0.5007], ["Ti", 0.9237, 0.3352, 0.5565], ["Ti", 0.2617, 0.3046, 0.6104], ["O", 0.4044, 0.4611, 0.788], ["Ti", 0.7632, 0.4948, 0.6362], ["O", 0.8231, 0.3773, 0.6026], ["O", 0.1658, 0.1727, 0.9817], ["O", 0.6099, 0.5612, 0.8899], ["O", 0.0101, 0.5394, 0.9151], ["O", 0.599, 0.0285, 0.8176], ["O", 0.5866, 0.7795, 0.8629], ["O", 0.417, 0.1352, 0.8873], ["O", 0.0574, 0.5196, 0.6856], ["O", 0.8791, 0.9013, 0.4751], ["O", 0.0695, 0.3284, 0.7214], ["Ti", 0.1468, 0.2196, 0.6897], ["Ti", 0.3196, 0.9903, 0.734], ["O", 0.5138, 0.6161, 0.7993], ["O", 0.8389, 0.9608, 0.8727], ["Ti", 0.607, 0.6984, 0.6082], ["O", 0.9844, 0.7632, 0.9405], ["O", 0.8219, 0.1268, 0.6866], ["O", 0.3092, 0.7547, 0.6131], ["O", 0.1959, 0.0346, 0.5654], ["O", 0.9271, 0.7797, 0.8645], ["O", 0.6638, 0.5655, 0.7444], ["O", 0.8809, 0.5979, 0.6291], ["O", 0.4181, 0.2365, 0.9611], ["O", 0.6722, 0.0403, 0.7286], ["O", 0.5711, 0.1786, 0.5682], ["Ti", 0.6271, 0.6765, 0.7108], ["Ti", 0.1833, 0.4131, 0.5321], ["Ti", 0.5747, 0.9641, 0.7652], ["O", 0.8329, 0.4309, 0.6849], ["O", 0.7736, 0.2781, 0.5345], ["Ti", 0.7272, 0.0584, 0.8507], ["O", 0.7325, 0.9652, 0.5514], ["O", 0.9878, 0.036, 0.7441], ["O", 0.4195, 0.0248, 0.7777], ["O", 0.4681, 0.5895, 0.6134], ["Ti", 0.6617, 0.119, 0.6704], ["O", 0.9684, 0.1942, 0.5792], ["Ti", 0.8605, 0.8906, 0.5355], ["O", 0.0026, 0.3183, 0.8658], ["O", 0.2129, 0.9201, 0.7659], ["O", 0.1642, 0.7476, 0.8687], ["Ti", 0.1368, 0.25, 0.8451]]}, "structure_after_r2scan": {"lattice_angstrom": [[11.771, 0.0, 0.0], [0.0, 11.771, 0.0], [0.0, 0.0, 31.388]], "sites_fractional": [["Al", 0.9973, 0.0093, 0.4735], ["In", 0.2186, 0.2382, 0.4524], ["Al", 0.9923, 0.4924, 0.4812], ["In", 0.2193, 0.704, 0.4745], ["Al", 0.5072, 0.0055, 0.4671], ["In", 0.7288, 0.2328, 0.4708], ["Al", 0.5147, 0.5289, 0.4766], ["In", 0.7735, 0.7714, 0.4537], ["As", 0.0906, 0.3829, 0.4159], ["As", 0.3829, 0.1204, 0.4214], ["As", 0.1128, 0.8654, 0.4284], ["As", 0.383, 0.6234, 0.4252], ["As", 0.6004, 0.3734, 0.4279], ["As", 0.8825, 0.131, 0.4236], ["As", 0.6047, 0.8723, 0.4195], ["As", 0.8978, 0.6161, 0.4214], ["Al", 0.9925, 0.2476, 0.3729], ["In", 0.2442, 0.9878, 0.3769], ["Al", 0.0034, 0.7498, 0.3757], ["In", 0.2488, 0.4973, 0.376], ["Al", 0.4984, 0.2496, 0.3757], ["In", 0.75, 0.0027, 0.3757], ["Al", 0.4918, 0.7443, 0.3745], ["In", 0.7458, 0.4941, 0.3783], ["As", 0.1142, 0.125, 0.3281], ["As", 0.3858, 0.375, 0.3281], ["As", 0.1142, 0.625, 0.3281], ["As", 0.3858, 0.875, 0.3281], ["As", 0.6142, 0.125, 0.3281], ["As", 0.8858, 0.375, 0.3281], ["As", 0.6142, 0.625, 0.3281], ["As", 0.8858, 0.875, 0.3281], ["Al", 0.0, 0.0, 0.2813], ["In", 0.25, 0.25, 0.2813], ["Al", 0.0, 0.5, 0.2813], ["In", 0.25, 0.75, 0.2813], ["Al", 0.5, 0.0, 0.2813], ["In", 0.75, 0.25, 0.2813], ["Al", 0.5, 0.5, 0.2813], ["In", 0.75, 0.75, 0.2813], ["As", 0.1142, 0.375, 0.2344], ["As", 0.3858, 0.125, 0.2344], ["As", 0.1142, 0.875, 0.2344], ["As", 0.3858, 0.625, 0.2344], ["As", 0.6142, 0.375, 0.2344], ["As", 0.8858, 0.125, 0.2344], ["As", 0.6142, 0.875, 0.2344], ["As", 0.8858, 0.625, 0.2344], ["Al", 0.0, 0.25, 0.1875], ["In", 0.25, 0.0, 0.1875], ["Al", 0.0, 0.75, 0.1875], ["In", 0.25, 0.5, 0.1875], ["Al", 0.5, 0.25, 0.1875], ["In", 0.75, 0.0, 0.1875], ["Al", 0.5, 0.75, 0.1875], ["In", 0.75, 0.5, 0.1875], ["As", 0.1142, 0.125, 0.1406], ["As", 0.3858, 0.375, 0.1406], ["As", 0.1142, 0.625, 0.1406], ["As", 0.3858, 0.875, 0.1406], ["As", 0.6142, 0.125, 0.1406], ["As", 0.8858, 0.375, 0.1406], ["As", 0.6142, 0.625, 0.1406], ["As", 0.8858, 0.875, 0.1406], ["Al", 0.9937, 0.0052, 0.0922], ["In", 0.2527, 0.2486, 0.0957], ["Al", 0.9949, 0.5035, 0.0929], ["In", 0.2465, 0.7572, 0.0924], ["Al", 0.5066, 0.9916, 0.0953], ["In", 0.7518, 0.2534, 0.092], ["Al", 0.503, 0.4988, 0.094], ["In", 0.7555, 0.7482, 0.09], ["As", 0.117, 0.3761, 0.0506], ["As", 0.3827, 0.11, 0.0534], ["As", 0.0976, 0.8713, 0.0444], ["As", 0.4005, 0.6351, 0.0485], ["As", 0.6104, 0.3757, 0.0443], ["As", 0.8982, 0.1423, 0.0434], ["As", 0.6197, 0.8801, 0.0436], ["As", 0.8893, 0.6197, 0.0393], ["Al", 0.0415, 0.252, 0.9948], ["In", 0.2283, 0.0111, 0.0058], ["Al", 0.0321, 0.7214, 0.9908], ["In", 0.2362, 0.5286, 0.0142], ["Al", 0.5025, 0.2234, 0.0078], ["In", 0.7374, 0.0355, 0.0012], ["Al", 0.5299, 0.7309, 0.9976], ["In", 0.7364, 0.506, 0.9932], ["Ti", 0.5979, 0.0377, 0.5445], ["O", 0.9405, 0.8242, 0.7733], ["Ti", 0.3327, 0.3454, 0.779], ["Ti", 0.9613, 0.4539, 0.7255], ["O", 0.2074, 0.2465, 0.8973], ["Ti", 0.8642, 0.8658, 0.9204], ["O", 0.8708, 0.5022, 0.5168], ["O", 0.7039, 0.5895, 0.5843], ["O", 0.6479, 0.5896, 0.4875], ["Ti", 0.8899, 0.561, 0.8114], ["O", 0.245, 0.5553, 0.7514], ["Ti", 0.8327, 0.099, 0.7473], ["Ti", 0.2283, 0.8596, 0.8257], ["O", 0.3303, 0.9506, 0.8461], ["Ti", 0.886, 0.8245, 0.6333], ["O", 0.074, 0.9591, 0.8238], ["O", 0.0242, 0.4466, 0.5841], ["O", 0.4629, 0.6623, 0.72], ["O", 0.1595, 0.3799, 0.6499], ["O", 0.0146, 0.6085, 0.8349], ["O", 0.407, 0.3534, 0.6266], ["O", 0.7763, 0.6627, 0.8214], ["O", 0.3298, 0.9999, 0.674], ["Ti", 0.3948, 0.8353, 0.5632], ["O", 0.829, 0.2302, 0.7706], ["Ti", 0.1074, 0.0731, 0.7787], ["O", 0.277, 0.4601, 0.5759], ["O", 0.1512, 0.929, 0.6323], ["Ti", 0.55, 0.1872, 0.9206], ["O", 0.4464, 0.5283, 0.5256], ["Ti", 0.8957, 0.2939, 0.8221], ["O", 0.7511, 0.1607, 0.6159], ["O", 0.8543, 0.9718, 0.9591], ["O", 0.9232, 0.4178, 0.7822], ["O", 0.2919, 0.0241, 0.9444], ["Ti", 0.6822, 0.4408, 0.8796], ["O", 0.2613, 0.7547, 0.6901], ["O", 0.6681, 0.6057, 0.6644], ["Ti", 0.0878, 0.1378, 0.5446], ["O", 0.7928, 0.7465, 0.5221], ["Ti", 0.9265, 0.9094, 0.8229], ["O", 0.6192, 0.0917, 0.4886], ["O", 0.7376, 0.7993, 0.6198], ["O", 0.3002, 0.7824, 0.5257], ["O", 0.7866, 0.7722, 0.7041], ["O", 0.0273, 0.1945, 0.8094], ["Ti", 0.4776, 0.9366, 0.6597], ["O", 0.7917, 0.2125, 0.8519], ["Ti", 0.3787, 0.1047, 0.8328], ["Ti", 0.6722, 0.2862, 0.585], ["Ti", 0.6064, 0.7163, 0.916], ["O", 0.6004, 0.3209, 0.902], ["Ti", 0.0432, 0.6934, 0.8856], ["O", 0.1802, 0.2717, 0.5614], ["O", 0.7834, 0.4505, 0.9312], ["O", 0.21, 0.1324, 0.7321], ["O", 0.0274, 0.1795, 0.6663], ["O", 0.943, 0.8186, 0.5812], ["O", 0.897, 0.98, 0.6372], ["O", 0.3152, 0.3424, 0.7164], ["O", 0.4739, 0.9564, 0.5194], ["O", 0.21, 0.3697, 0.8128], ["O", 0.8391, 0.4458, 0.8547], ["O", 0.5304, 0.7827, 0.6589], ["Ti", 0.2603, 0.0307, 0.6195], ["Ti", 0.4851, 0.3214, 0.682], ["Ti", 0.3757, 0.6349, 0.77], ["O", 0.6001, 0.0169, 0.6469], ["Ti", 0.9253, 0.7454, 0.7257], ["Ti", 0.9367, 0.4237, 0.9123], ["O", 0.9768, 0.0159, 0.5318], ["O", 0.2741, 0.3688, 0.4935], ["O", 0.6256, 0.8272, 0.7673], ["O", 0.4947, 0.7804, 0.9469], ["Ti", 0.8954, 0.1307, 0.6355], ["O", 0.1081, 0.1228, 0.4858], ["O", 0.576, 0.3989, 0.5729], ["O", 0.5041, 0.1784, 0.6952], ["O", 0.2277, 0.1366, 0.8215], ["Ti", 0.4442, 0.4811, 0.58], ["O", 0.6232, 0.631, 0.9765], ["Ti", 0.1663, 0.7819, 0.6474], ["O", 0.4728, 0.9285, 0.719], ["O", 0.4184, 0.2456, 0.8049], ["O", 0.8138, 0.0071, 0.7975], ["O", 0.1257, 0.6571, 0.6133], ["O", 0.7446, 0.7772, 0.9289], ["O", 0.1544, 0.6491, 0.9832], ["Ti", 0.0479, 0.5386, 0.6294], ["Ti", 0.7531, 0.5996, 0.5288], ["O", 0.5504, 0.3987, 0.726], ["O", 0.0225, 0.357, 0.5105], ["O", 0.4021, 0.9712, 0.6008], ["O", 0.9238, 0.6024, 0.7494], ["O", 0.6233, 0.2997, 0.6495], ["O", 0.5368, 0.7749, 0.5679], ["Ti", 0.575, 0.4833, 0.7753], ["O", 0.3105, 0.5433, 0.6669], ["O", 0.6088, 0.1518, 0.9788], ["Ti", 0.2169, 0.476, 0.7047], ["Ti", 0.3861, 0.6776, 0.6621], ["O", 0.3131, 0.7518, 0.7964], ["O", 0.6465, 0.082, 0.9005], ["O", 0.0078, 0.785, 0.6756], ["Ti", 0.2885, 0.1716, 0.9378], ["O", 0.6448, 0.4226, 0.8187], ["Ti", 0.6359, 0.7274, 0.814], ["O", 0.2465, 0.1817, 0.6403], ["O", 0.9777, 0.3332, 0.9562], ["O", 0.1208, 0.5592, 0.4999], ["Ti", 0.9156, 0.3489, 0.557], ["Ti", 0.2576, 0.3244, 0.6107], ["O", 0.4149, 0.4737, 0.787], ["Ti", 0.7834, 0.5113, 0.6404], ["O", 0.8056, 0.3912, 0.6017], ["O", 0.1648, 0.1765, 0.9817], ["O", 0.6108, 0.5693, 0.8902], ["O", 0.0125, 0.5532, 0.9156], ["O", 0.5967, 0.0403, 0.8189], ["O", 0.599, 0.7924, 0.8624], ["O", 0.4193, 0.1477, 0.8879], ["O", 0.0674, 0.543, 0.6907], ["O", 0.8847, 0.9014, 0.4781], ["O", 0.0876, 0.3513, 0.7251], ["Ti", 0.1476, 0.2368, 0.6894], ["Ti", 0.3225, 0.0073, 0.7338], ["O", 0.5172, 0.6319, 0.8025], ["O", 0.8365, 0.9694, 0.8726], ["Ti", 0.6173, 0.7063, 0.6106], ["O", 0.9897, 0.774, 0.9411], ["O", 0.8152, 0.1531, 0.6882], ["O", 0.3255, 0.7676, 0.6155], ["O", 0.1965, 0.0528, 0.5658], ["O", 0.9371, 0.7964, 0.8649], ["O", 0.6728, 0.5974, 0.7491], ["O", 0.9006, 0.606, 0.6325], ["O", 0.4177, 0.2453, 0.9621], ["O", 0.6718, 0.061, 0.7311], ["O", 0.5706, 0.1698, 0.5686], ["Ti", 0.638, 0.7006, 0.7115], ["Ti", 0.1795, 0.4213, 0.53], ["Ti", 0.5757, 0.9816, 0.7653], ["O", 0.8511, 0.4355, 0.6867], ["O", 0.7723, 0.2809, 0.5342], ["Ti", 0.7276, 0.0704, 0.8515], ["O", 0.7361, 0.971, 0.5521], ["O", 0.9877, 0.0552, 0.7448], ["O", 0.422, 0.0467, 0.7762], ["O", 0.4791, 0.5968, 0.6169], ["Ti", 0.6585, 0.1488, 0.6709], ["O", 0.9634, 0.2071, 0.5805], ["Ti", 0.865, 0.8963, 0.5379], ["O", 0.0064, 0.3308, 0.8675], ["O", 0.215, 0.9384, 0.766], ["O", 0.17, 0.7651, 0.8687], ["Ti", 0.1419, 0.2657, 0.8461]]}, "definitions": "The barrier for holes is the channel's valence edge less the insulator's, and that for electrons is the insulator's conduction edge less the channel's. By our own rule, the glass's valence edge passes over one filled level for every 20 anions, which in oxides usually puts it 0.2 to 0.7 eV under the highest, and with nitrogen can put it further. Its conduction edge passes over up to as many empty levels that are spread over fewer than ten atoms.", "run_times": ["r²SCAN and HSE06 on the channel's crystal in our DFT code (8 atoms): 322 s on 16 vCPUs (Intel Xeon).", "melt, quench and vibrations of the glass with PET-MAD, 6 runs (105 atoms): 1,273 to 3,228 s each on 4 vCPUs (AMD EPYC, Intel Xeon).", "r²SCAN relaxation of the glass in our DFT code, 6 runs (105 atoms): 143 to 1,404 s each on 16 vCPUs (AMD EPYC, Intel Xeon).", "levels of the glass in our DFT code, once with HSE06 and twice with dielectric-dependent PBE0, 6 runs (105 atoms): 282 to 732 s each on 16 vCPUs (AMD EPYC).", "melt and quench of the insulator on the channel with PET-MAD, 10 runs (244 atoms): 1,185 to 1,393 s each on 16 vCPUs (AMD EPYC).", "r²SCAN relaxation of the stack in our DFT code, 10 runs (244 atoms): 188 to 841 s each on 16 vCPUs (AMD EPYC, Intel Xeon)."]}